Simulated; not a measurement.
{"series": "Ions by the loss of OtBu from Te(OtBu)X, in the gas", "what_changes": "the ligand X", "about": "These values are gathered from the members' own records, and the series may have further members that aren't given here. A pair of members is compared in the methods that have both. The methods disagree on it if two put it in opposite orders, each by more than any stated margin, and it's otherwise too close to tell if one is within that margin. Signs are counted likewise. A percentage is null where the mean size is within the margin. Agreement between methods doesn't show that they're right.", "quantities": [{"quantity": "the threshold at 0 K of dissociative attachment, with the electron on what is lost, in eV", "methods_and_checks": ["A threshold is the least energy that an electron has to bring for the parts at rest, with no barrier or resonance calculated, and a negative one means that the step gives out energy. Single points in PySCF, in a triple-zeta basis with diffuse functions (quadruple zeta for CCSD(T)), on ωB97X-D3(BJ) structures, with a shared spin–orbit shift and, unless the value is vertical, zero-point energy. A member may never have been made. Each ion has the lowest form that any start reached. Other isomers weren't searched for, and may lie lower. Thresholds of attachment aren't checked against measurements."], "members": [{"member": "e⁻ + TeH(OtBu) → TeH + OtBu⁻ (X = H)", "ωB97M-V": 0.25, "PBE0-D3(BJ)": 0.32, "r²SCAN-D4": 0.21, "B2GP-PLYP-D3(BJ)": 0.3, "CCSD(T)": 0.28}, {"member": "e⁻ + TeMe(OtBu) → TeMe + OtBu⁻ (X = Me)", "ωB97M-V": 0.38, "PBE0-D3(BJ)": 0.42, "r²SCAN-D4": 0.32, "B2GP-PLYP-D3(BJ)": 0.42, "CCSD(T)": 0.41}, {"member": "e⁻ + TeCl(OtBu) → TeCl + OtBu⁻ (X = Cl)", "ωB97M-V": 0.49, "PBE0-D3(BJ)": 0.55, "r²SCAN-D4": 0.47, "B2GP-PLYP-D3(BJ)": 0.56, "CCSD(T)": 0.53}, {"member": "e⁻ + Te(NH2)(OtBu) → Te(NH2) + OtBu⁻ (X = NH2, amido)", "ωB97M-V": 0.57, "PBE0-D3(BJ)": 0.6, "r²SCAN-D4": 0.5, "B2GP-PLYP-D3(BJ)": 0.61, "CCSD(T)": 0.62}, {"member": "e⁻ + Te(OH)(OtBu) → Te(OH) + OtBu⁻ (X = OH, hydroxo)", "ωB97M-V": 0.64, "PBE0-D3(BJ)": 0.68, "r²SCAN-D4": 0.6, "B2GP-PLYP-D3(BJ)": 0.68, "CCSD(T)": 0.68}], "agreement": {"margin": 0.05, "all methods": {"on_each_member's_sign": {"agree": 5, "disagree": 0}, "on_each_pair's_order": {"agree": 9, "disagree": 0, "too_close_to_tell": 1}}, "PBE0-D3(BJ) against ωB97M-V": {"on_each_member's_sign": {"agree": 5, "disagree": 0}, "on_each_pair's_order": {"agree": 9, "disagree": 0, "too_close_to_tell": 1}, "mean_difference": 0.048, "mean_absolute_difference_as_percent_of_the_mean_size": 10.3, "mean_absolute_difference_in_changes_between_members_as_percent_of_their_mean_size": 10.3}, "r²SCAN-D4 against ωB97M-V": {"on_each_member's_sign": {"agree": 5, "disagree": 0}, "on_each_pair's_order": {"agree": 9, "disagree": 0, "too_close_to_tell": 1}, "mean_difference": -0.046, "mean_absolute_difference_as_percent_of_the_mean_size": 9.9, "mean_absolute_difference_in_changes_between_members_as_percent_of_their_mean_size": 12.4}, "B2GP-PLYP-D3(BJ) against ωB97M-V": {"on_each_member's_sign": {"agree": 5, "disagree": 0}, "on_each_pair's_order": {"agree": 9, "disagree": 0, "too_close_to_tell": 1}, "mean_difference": 0.048, "mean_absolute_difference_as_percent_of_the_mean_size": 10.3, "mean_absolute_difference_in_changes_between_members_as_percent_of_their_mean_size": 7.2}, "CCSD(T) against ωB97M-V": {"on_each_member's_sign": {"agree": 5, "disagree": 0}, "on_each_pair's_order": {"agree": 10, "disagree": 0}, "mean_difference": 0.038, "mean_absolute_difference_as_percent_of_the_mean_size": 8.2, "mean_absolute_difference_in_changes_between_members_as_percent_of_their_mean_size": 5.2}}}, {"quantity": "the threshold at 0 K of dissociative ionisation, in eV", "methods_and_checks": ["A threshold is the least energy that an electron has to bring for the parts at rest, with no barrier or resonance calculated, and a negative one means that the step gives out energy. Single points in PySCF, in a triple-zeta basis with diffuse functions (quadruple zeta for CCSD(T)), on ωB97X-D3(BJ) structures, with a shared spin–orbit shift and, unless the value is vertical, zero-point energy. A member may never have been made. Each ion has the lowest form that any start reached. Other isomers weren't searched for, and may lie lower. The check that follows covers only the members that are marked as within it. On 16 measured thresholds of dissociative ionisation (of halomethanes, three hydrides and three carbonyls), ωB97M-V is off by a mean of 0.25 eV (2.1%), which passes the limit of 3% that was set beforehand, as do its trends."], "members": [{"member": "e⁻ + TeH(OtBu) → TeH⁺ + OtBu + 2 e⁻ (X = H)", "ωB97M-V": 11.1, "PBE0-D3(BJ)": 11.04, "r²SCAN-D4": 10.98, "B2GP-PLYP-D3(BJ)": 11.11, "CCSD(T)": 11.16}, {"member": "e⁻ + TeMe(OtBu) → TeMe⁺ + OtBu + 2 e⁻ (X = Me)", "ωB97M-V": 10.52, "PBE0-D3(BJ)": 10.41, "r²SCAN-D4": 10.34, "B2GP-PLYP-D3(BJ)": 10.54, "CCSD(T)": 10.63}, {"member": "e⁻ + TeCl(OtBu) → TeCl⁺ + OtBu + 2 e⁻ (X = Cl)", "ωB97M-V": 11.15, "PBE0-D3(BJ)": 11.04, "r²SCAN-D4": 10.96, "B2GP-PLYP-D3(BJ)": 11.19, "CCSD(T)": 11.27}, {"member": "e⁻ + Te(NH2)(OtBu) → Te(NH2)⁺ + OtBu + 2 e⁻ (X = NH2, amido)", "note": "The methods disagree on the spin of Te(NH2)⁺: the singlet is lower in ωB97M-V, by up to 0.02 eV. The relaxed Te(NH2)⁺ is taken as the triplet in every method.", "ωB97M-V": 10.5, "PBE0-D3(BJ)": 10.37, "r²SCAN-D4": 10.28, "B2GP-PLYP-D3(BJ)": 10.52, "CCSD(T)": 10.64}, {"member": "e⁻ + Te(OH)(OtBu) → Te(OH)⁺ + OtBu + 2 e⁻ (X = OH, hydroxo)", "ωB97M-V": 11.03, "PBE0-D3(BJ)": 10.92, "r²SCAN-D4": 10.85, "B2GP-PLYP-D3(BJ)": 11.05, "CCSD(T)": 11.14}], "agreement": {"margin": 0.05, "all methods": {"on_each_member's_sign": {"agree": 5, "disagree": 0}, "on_each_pair's_order": {"agree": 7, "disagree": 0, "too_close_to_tell": 3}}, "PBE0-D3(BJ) against ωB97M-V": {"on_each_member's_sign": {"agree": 5, "disagree": 0}, "on_each_pair's_order": {"agree": 8, "disagree": 0, "too_close_to_tell": 2}, "mean_difference": -0.104, "mean_absolute_difference_as_percent_of_the_mean_size": 1.0, "mean_absolute_difference_in_changes_between_members_as_percent_of_their_mean_size": 7.4}, "r²SCAN-D4 against ωB97M-V": {"on_each_member's_sign": {"agree": 5, "disagree": 0}, "on_each_pair's_order": {"agree": 8, "disagree": 0, "too_close_to_tell": 2}, "mean_difference": -0.178, "mean_absolute_difference_as_percent_of_the_mean_size": 1.6, "mean_absolute_difference_in_changes_between_members_as_percent_of_their_mean_size": 11.2}, "B2GP-PLYP-D3(BJ) against ωB97M-V": {"on_each_member's_sign": {"agree": 5, "disagree": 0}, "on_each_pair's_order": {"agree": 8, "disagree": 0, "too_close_to_tell": 2}, "mean_difference": 0.022, "mean_absolute_difference_as_percent_of_the_mean_size": 0.2, "mean_absolute_difference_in_changes_between_members_as_percent_of_their_mean_size": 3.2}, "CCSD(T) against ωB97M-V": {"on_each_member's_sign": {"agree": 5, "disagree": 0}, "on_each_pair's_order": {"agree": 7, "disagree": 0, "too_close_to_tell": 3}, "mean_difference": 0.108, "mean_absolute_difference_as_percent_of_the_mean_size": 1.0, "mean_absolute_difference_in_changes_between_members_as_percent_of_their_mean_size": 9.0}}}, {"quantity": "the threshold at 0 K of dissociative attachment, with the electron on what remains, in eV", "methods_and_checks": ["A threshold is the least energy that an electron has to bring for the parts at rest, with no barrier or resonance calculated, and a negative one means that the step gives out energy. Single points in PySCF, in a triple-zeta basis with diffuse functions (quadruple zeta for CCSD(T)), on ωB97X-D3(BJ) structures, with a shared spin–orbit shift and, unless the value is vertical, zero-point energy. A member may never have been made. Each ion has the lowest form that any start reached. Other isomers weren't searched for, and may lie lower. Thresholds of attachment aren't checked against measurements."], "members": [{"member": "e⁻ + TeH(OtBu) → TeH⁻ + OtBu (X = H)", "ωB97M-V": 0.06, "PBE0-D3(BJ)": -0.01, "r²SCAN-D4": -0.07, "B2GP-PLYP-D3(BJ)": 0.19, "CCSD(T)": 0.17}, {"member": "e⁻ + TeMe(OtBu) → TeMe⁻ + OtBu (X = Me)", "ωB97M-V": 0.54, "PBE0-D3(BJ)": 0.48, "r²SCAN-D4": 0.42, "B2GP-PLYP-D3(BJ)": 0.65, "CCSD(T)": 0.63}, {"member": "e⁻ + TeCl(OtBu) → TeCl⁻ + OtBu (X = Cl)", "ωB97M-V": -0.03, "PBE0-D3(BJ)": -0.05, "r²SCAN-D4": -0.06, "B2GP-PLYP-D3(BJ)": 0.12, "CCSD(T)": 0.1}, {"member": "e⁻ + Te(NH2)(OtBu) → Te(NH2)⁻ + OtBu (X = NH2, amido)", "ωB97M-V": 0.81, "PBE0-D3(BJ)": 0.75, "r²SCAN-D4": 0.7, "B2GP-PLYP-D3(BJ)": 0.92, "CCSD(T)": 0.9}, {"member": "e⁻ + Te(OH)(OtBu) → Te(OH)⁻ + OtBu (X = OH, hydroxo)", "ωB97M-V": 0.64, "PBE0-D3(BJ)": 0.59, "r²SCAN-D4": 0.58, "B2GP-PLYP-D3(BJ)": 0.77, "CCSD(T)": 0.76}], "agreement": {"margin": 0.05, "all methods": {"on_each_member's_sign": {"agree": 3, "disagree": 2}, "on_each_pair's_order": {"agree": 9, "disagree": 0, "too_close_to_tell": 1}}, "PBE0-D3(BJ) against ωB97M-V": {"on_each_member's_sign": {"agree": 3, "disagree": 0, "too_close_to_tell": 2}, "on_each_pair's_order": {"agree": 9, "disagree": 0, "too_close_to_tell": 1}, "mean_difference": -0.052, "mean_absolute_difference_as_percent_of_the_mean_size": 12.5, "mean_absolute_difference_in_changes_between_members_as_percent_of_their_mean_size": 4.9}, "r²SCAN-D4 against ωB97M-V": {"on_each_member's_sign": {"agree": 3, "disagree": 1, "too_close_to_tell": 1}, "on_each_pair's_order": {"agree": 9, "disagree": 0, "too_close_to_tell": 1}, "mean_difference": -0.09, "mean_absolute_difference_as_percent_of_the_mean_size": 21.6, "mean_absolute_difference_in_changes_between_members_as_percent_of_their_mean_size": 11.5}, "B2GP-PLYP-D3(BJ) against ωB97M-V": {"on_each_member's_sign": {"agree": 4, "disagree": 0, "too_close_to_tell": 1}, "on_each_pair's_order": {"agree": 10, "disagree": 0}, "mean_difference": 0.126, "mean_absolute_difference_as_percent_of_the_mean_size": 30.3, "mean_absolute_difference_in_changes_between_members_as_percent_of_their_mean_size": 4.4}, "CCSD(T) against ωB97M-V": {"on_each_member's_sign": {"agree": 4, "disagree": 0, "too_close_to_tell": 1}, "on_each_pair's_order": {"agree": 10, "disagree": 0}, "mean_difference": 0.108, "mean_absolute_difference_as_percent_of_the_mean_size": 26.0, "mean_absolute_difference_in_changes_between_members_as_percent_of_their_mean_size": 4.9}}}]}